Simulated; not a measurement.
{"formula": "Na2Ni(AsO4)(CO3)", "space_group": "P2_1/m", "property": "magnetic ground state among collinear orders", "method": {"name": "r²SCAN+U (U = 2.4 eV on Ni)", "program": "dft", "known_error": "On oxides and halides with a U in our tests, it told rightly whether a magnet has a net moment or is an antiferromagnet in 158 of 184, missed measured ordered moments by 0.3 μB on average, and gave an order to 10 of 11 that really have none. Its competing phases and elements may have used any of our builds. Put on one zero, their energies agreed within 0.13 meV per atom in nine of ten, but about one magnetic run in fifty ended in another state."}, "notes": ["The moments are spins alone, and a site's is that within a sphere whose radius is about 0.4 of its atom's shortest bond.", "A label such as O1 counts that element's sites, in the structure's order.", "In our tests on oxides, the gap in r²SCAN with a U missed measured ones by 0.5 eV on average, and was about as often too wide as too narrow."], "caution": "Some of these results are doubtful; see the notes after them.", "structure": {"cell": {"a": 5.137, "b": 6.688, "c": 8.896, "beta": 91.3}, "sites": [["Na", "4f", 0.2317, 0.0082, 0.2611], ["Ni", "2e", 0.2177, 0.25, 0.8457], ["C", "2e", 0.2911, 0.25, 0.577], ["As", "2e", 0.706, 0.25, 0.077], ["O", "2e", 0.0695, 0.25, 0.647], ["O", "2e", 0.2984, 0.25, 0.4378], ["O", "2e", 0.3737, 0.25, 0.0441], ["O", "2e", 0.4879, 0.25, 0.6682], ["O", "2e", 0.8488, 0.25, 0.909], ["O", "4f", 0.2171, 0.5494, 0.8175]], "relaxed_in": "r²SCAN+U (U = 2.4 eV on Ni)", "starting_structure": "a calculated one from the Materials Project"}, "values": {"magnetic_order": "ferromagnetic", "kind_of_order_is_decided_in_this_method": false, "net_moment_μB_per_formula_unit": 1.0, "magnetisation_T": 0.076, "site_moments_μB": {"Ni": 1.25, "O1": -0.12, "O2": -0.05, "O3": -0.04, "O4": -0.03}, "list_of_orders": [{"order": "parallel spins", "energy_meV_per_magnetic_atom": 0}, {"order": "spins opposed in none of the Ni–Ni pairs at 4.90 Å, none at 5.14 Å and all at 7.31 Å", "energy_meV_per_magnetic_atom": 0.1}, {"order": "spins opposed in all of the Ni–Ni pairs at 4.90 Å, none at 5.14 Å and none at 7.31 Å", "energy_meV_per_magnetic_atom": 1.3}, {"order": "spins opposed in all of the Ni–Ni pairs at 4.90 Å, none at 5.14 Å and all at 7.31 Å", "energy_meV_per_magnetic_atom": 1.3}]}, "ground_state": {"method": "r²SCAN+U", "program": "dft", "energy_above_hull_meV_per_atom": 40}, "notes_on_the_results": {"notes": ["By their coarse meshes of k-points, the list's energies can be several meV off.", "The magnetic order is undecided, since the lowest states are too close to rank with confidence. One of them has opposed spins and no net moment, and the values are for another.", "No state is clearly lower than this one, of those found from 12 collinear starts. The list's distances and energies, per Ni, are from rougher runs with fewer k-points, on the structure relaxed from parallel spins. With the two compared states relaxed and with the full k-points, the best other state (spins opposed in 1/4 of the pairs at 4.90 Å, none at 5.14 Å and 3/4 at 7.31 Å) lies 0.2 meV per Ni lower. That is so slight that parallel spins are shown by convention. The gap depends on the order: in r²SCAN+U and on the same k-points, another state, with opposed spins and no net moment, has a gap that is 0.31 eV wider. The list leaves out further states, from +1.5 up.", "The electrons with a U may settle in several states, and this is the lowest that a search found in this cell."]}}